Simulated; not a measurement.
{"series": "Loss of NH2Me from M(OMe)4(NH2Me) as a neutral molecule, in the gas", "what_changes": "the central atom, M", "about": "These values are gathered from the members' own records, and the series may have further members that aren't given here. A pair of members is compared in the methods that have both. The methods disagree on it if two put it in opposite orders, each by more than any stated margin, and it's otherwise too close to tell if one is within that margin. Signs are counted likewise. A percentage is null where the mean size is within the margin. Agreement between methods doesn't show that they're right.", "quantities": [{"quantity": "the reaction's enthalpy at 298 K, in kJ/mol", "methods_and_checks": ["Single points, in Gaussian bases, on PBE0-D3(BJ) structures, with shared vibrational and spin–orbit terms. CCSD(T) is in a triple-zeta basis, with MP2's correction to quadruple zeta. A member may never have been made. The check that follows covers only the members that are marked as within it. On 25 measured binding enthalpies of neutral ligands (mostly CO on transition metals, and amines and ethers on group 13), ωB97M-V is off by a mean of 13 kJ/mol (12%), and misses the marks that were set beforehand."], "members": [{"member": "Ti(OMe)4(NH2Me)", "ωB97M-V": 56.6, "PBE0-D3(BJ)": 52.1, "r²SCAN-D4": 56.3, "ωB97M(2)": 59.2, "CCSD(T)": 65.6}, {"member": "Zr(OMe)4(NH2Me)", "ωB97M-V": 63.8, "PBE0-D3(BJ)": 59.5, "r²SCAN-D4": 63.9, "ωB97M(2)": 64.1, "CCSD(T)": 66.3}, {"member": "Hf(OMe)4(NH2Me)", "ωB97M-V": 71.3, "PBE0-D3(BJ)": 65.6, "r²SCAN-D4": 70.3, "ωB97M(2)": 72.5, "CCSD(T)": 70.6}], "agreement": {"margin": 4.0, "all methods": {"on_each_member's_sign": {"agree": 3, "disagree": 0}, "on_each_pair's_order": {"agree": 2, "disagree": 0, "too_close_to_tell": 1}}, "PBE0-D3(BJ) against ωB97M-V": {"on_each_member's_sign": {"agree": 3, "disagree": 0}, "on_each_pair's_order": {"agree": 3, "disagree": 0}, "mean_difference": -4.83, "mean_absolute_difference_as_percent_of_the_mean_size": 7.6, "mean_absolute_difference_in_changes_between_members_as_percent_of_their_mean_size": 9.5}, "r²SCAN-D4 against ωB97M-V": {"on_each_member's_sign": {"agree": 3, "disagree": 0}, "on_each_pair's_order": {"agree": 3, "disagree": 0}, "mean_difference": -0.4, "mean_absolute_difference_as_percent_of_the_mean_size": 0.7, "mean_absolute_difference_in_changes_between_members_as_percent_of_their_mean_size": 7.5}, "ωB97M(2) against ωB97M-V": {"on_each_member's_sign": {"agree": 3, "disagree": 0}, "on_each_pair's_order": {"agree": 3, "disagree": 0}, "mean_difference": 1.37, "mean_absolute_difference_as_percent_of_the_mean_size": 2.1, "mean_absolute_difference_in_changes_between_members_as_percent_of_their_mean_size": 15.6}, "CCSD(T) against ωB97M-V": {"on_each_member's_sign": {"agree": 3, "disagree": 0}, "on_each_pair's_order": {"agree": 2, "disagree": 0, "too_close_to_tell": 1}, "mean_difference": 3.6, "mean_absolute_difference_as_percent_of_the_mean_size": 6.4, "mean_absolute_difference_in_changes_between_members_as_percent_of_their_mean_size": 66.0}}}, {"quantity": "the length of the bond that breaks, in Å", "methods_and_checks": ["Relaxed in PBE0-D3(BJ), in the DFT code. On 33 measured gas-phase bond lengths, PBE0-D3(BJ) is off by a mean of 0.009 Å (0.5%), and passes the marks that were set beforehand."], "members": [{"member": "Ti(OMe)4(NH2Me)", "PBE0-D3(BJ)": 2.287}, {"member": "Zr(OMe)4(NH2Me)", "PBE0-D3(BJ)": 2.45}, {"member": "Hf(OMe)4(NH2Me)", "PBE0-D3(BJ)": 2.409}]}]}